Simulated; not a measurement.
{"formula": "GaC4N2H4Cl3", "space_group": "C2/c", "property": "Seebeck coefficient against doping and temperature", "of": {"carriers": "electrons"}, "method": {"name": "Boltzmann equation at a constant relaxation time, on HSE06's bands with spin–orbit coupling", "program": "The DFT code and BoltzTraP2 26.3.1", "known_error": "In our only tests with gaps over 1 eV in r²SCAN, on three oxides and TiCoSb, whose gaps reach 2.2 eV, it fell short of all 14 measured coefficients, typically by a third. Our tests had bands that were fitted to HSE06's levels at fewer k-points. Our checks add no k-points between the lines that a note describes, so a value can occasionally be off by several times what they show, above all where many bands cross near an edge, as in a supercell."}, "notes": ["Each mass is that of one parabolic band with as many electrons and the same conductivity or Seebeck coefficient.", "While one sign of carrier conducts, the coefficient depends on how the relaxation time changes with energy, and not on its length. The second set of values has scattering in proportion to the density of states, which in doped crystals missed measurements by more, nearly always falling short, and sometimes had the wrong sign.", "The highest power factor is sought among the dopings of 10¹⁷ to 10²¹ per cm³ that give the coefficient the carriers' own sign, and leave the Fermi level within 0.5 eV of the gap.", "Doping only moves the Fermi level in the static crystal's bands, which is crude at 10²¹ per cm³. Phonon drag and polarons are left out, and whether the crystal can be so doped or so heated isn't calculated.", "The remaining notes are on the crystal's structure and ground state.", "The gap in r²SCAN+rVV10 is typically 20 to 30% too narrow, by our tests."], "caution": "Some of these results are doubtful; see the notes after them.", "values": {"net_doping_per_cm3": [1e+18, 1e+19, 1e+20, 1e+21], "seebeck_coefficient_microvolt_per_K": {"300 K": [-684, -486, -288, -93], "600 K": [-736, -538, -339, -140], "900 K": [-759, -560, -362, -159]}, "seebeck_coefficient_with_scattering_by_density_of_states_microvolt_per_K": {"300 K": [-664, -466, -269, -77], "600 K": [-717, -518, -320, -119], "900 K": [-742, -544, -345, -141]}, "seebeck_coefficient_by_axis_microvolt_per_K": {"best conducting": {"300 K": [-693, -494, -296, -101], "600 K": [-739, -540, -341, -139], "900 K": [-758, -560, -361, -157]}, "second": {"300 K": [-670, -472, -273, -73], "600 K": [-725, -526, -328, -132], "900 K": [-753, -555, -356, -156]}, "third": {"300 K": [-709, -512, -319, -158], "600 K": [-793, -595, -396, -196], "900 K": [-803, -604, -405, -200]}}, "conductivity_over_relaxation_time_1e18_per_ohm_m_s": {"300 K": [0.0066, 0.065, 0.64, 5.2], "600 K": [0.0045, 0.045, 0.44, 3.7], "900 K": [0.0032, 0.032, 0.31, 2.7]}, "conductivity_over_relaxation_time_by_axis_1e18_per_ohm_m_s": {"best conducting": {"300 K": [0.012, 0.12, 1.1, 9.8], "600 K": [0.0083, 0.083, 0.81, 7.0], "900 K": [0.0059, 0.059, 0.58, 5.0]}, "second": {"300 K": [0.0075, 0.075, 0.73, 5.2], "600 K": [0.0045, 0.045, 0.44, 3.5], "900 K": [0.0031, 0.031, 0.31, 2.6]}, "third": {"300 K": [0.00056, 0.0055, 0.054, 0.52], "600 K": [0.00056, 0.0056, 0.056, 0.56], "900 K": [0.00051, 0.0051, 0.051, 0.49]}}, "fermi_level_above_the_conduction_band_bottom_eV": {"300 K": [-0.16, -0.1, -0.03, 0.05], "600 K": [-0.36, -0.24, -0.12, 0.02], "900 K": [-0.58, -0.4, -0.22, -0.03]}, "conductivity_mass_in_electron_masses": {"300 K": [4.3, 4.3, 4.4, 5.4], "600 K": [6.3, 6.3, 6.4, 7.6], "900 K": [8.9, 8.9, 9.0, 10]}, "seebeck_mass_in_electron_masses": {"300 K": [4.4, 4.4, 4.3, 3.3], "600 K": [3.3, 3.3, 3.2, 2.8], "900 K": [2.6, 2.6, 2.6, 2.2]}, "highest_power_factor_over_relaxation_time_1e10_W_per_m_K2_s": {"300 K": 6.9, "600 K": 8.1, "900 K": 7.3}, "doping_at_that_power_factor_per_cm3": {"300 K": 3e+20, "600 K": 5e+20, "900 K": 6e+20}, "seebeck_coefficient_at_that_power_factor_microvolt_per_K": {"300 K": -186, "600 K": -193, "900 K": -200}, "gap_of_these_bands_eV": 4.51}, "structure": {"cell": {"a": 10.996, "b": 6.298, "c": 11.473, "beta": 101.4}, "sites": [["Ga", "4e", 0, 0.2205, 0.25], ["C", "8f", 0.1699, 0.0883, 0.4858], ["C", "8f", 0.2367, 0.3966, 0.4139], ["N", "8f", 0.1572, 0.2345, 0.4002], ["H", "8f", 0.1062, 0.0445, 0.9737], ["H", "8f", 0.2259, 0.4844, 0.8446], ["Cl", "4e", 0, 0.8728, 0.25], ["Cl", "8f", 0.1098, 0.3799, 0.135]], "relaxed_in": "r²SCAN+rVV10", "starting_structure": "a measured one from the Crystallography Open Database"}, "ground_state": {"method": "r²SCAN+rVV10", "program": "dft", "energy_above_hull_meV_per_atom": 205, "magnetic_order": "none"}, "notes_on_the_results": {"notes": ["HSE06's levels were calculated at every k-point. A rough fit to them, from r²SCAN's bands, served only to choose the first of those k-points.", "The bands have a gap of 4.51 eV, against a gap of 3.49 eV in r²SCAN with spin–orbit coupling.", "Within 0.3 eV of their bottom, the conduction bands have minima at the zone-boundary point k = (0.5, 0.5, −0.5) (2 valleys) and at a point near k = (0.01, 0.49, −0.39) (2 valleys, 0.13 eV higher). Here k is in the reciprocal axes of the conventional cell. Valleys with a barrier of under 15 meV between them count as one. Where two bands cross, the interpolation can make the crossing look like a valley.", "The sums count the calculated bands' states within 1.2 eV of the band edges, with BoltzTraP2's limit on the Fermi function's argument (fd._FD_XMAX) set to 60. For the second set, our script finds the mean squared velocity at each energy in bins of 0.005 meV, on up to eight randomly shifted k-meshes.", "BoltzTraP2 interpolated the bands from 361 k-points that symmetry leaves distinct, and misses further points near the edges by about 1 meV. The crystal's lattice planes lie up to 11.2 Å apart, so each k-point near a band edge was put on a line of 12 across the zone, at right angles to those planes. As a check, the sums were repeated with lines of half as many, and with a Fourier series that is smoother from one line to the next, each time with other random shifts. That changes the given tables of Seebeck coefficients and conductivities by 3% or less, with a coefficient's size taken as at least 86 μV/K and at most 500.", "The values without an axis are for grains of all orientations side by side. In so low a symmetry the axes are the conductivity's principal ones, which are found anew at each doping and temperature. It can conduct under 5% as well along the third as it does at best, so the coefficient there is of little use."]}, "run_times": {"this_property": ["r²SCAN single point (28 atoms, 24 k-points): 10 s on 4 vCPUs (AMD EPYC).", "r²SCAN single point (28 atoms, 108 k-points): 11 s on 16 vCPUs (AMD EPYC).", "r²SCAN single point with band energies, 3 runs (28 atoms, 24 k-points): from 7 s (bands at 32 k-points) to 16 s (bands at 79 k-points) on 16 vCPUs (AMD EPYC), summing to 30 s.", "r²SCAN+SOC single point with band energies, 4 runs (28 atoms, 24 k-points): from 11 s (bands at 6 k-points) to 52 s (bands at 106 k-points) on 16 vCPUs (AMD EPYC), summing to 1.7 min.", "Gaussian-process model of a hybrid's correction to the bands, 4 runs: 1 to 2 s each on 4 vCPUs (Intel Xeon), summing to 6 s.", "HSE06+SOC single point with band energies, 3 runs (28 atoms, 15 k-points, light settings): from 62 s (bands at 12 k-points) to 1.8 min (bands at 18 k-points) on 32 vCPUs (AMD EPYC), summing to 3.9 min.", "HSE06+SOC single point with band energies, 6 runs (28 atoms, 15 k-points, light settings): from 5.4 min (bands at 8 k-points) to 24 min (bands at 88 k-points) on 32 vCPUs (Intel Xeon), summing to 81 min.", "BoltzTraP2, band interpolation and Boltzmann transport, 3 runs (28 atoms, 18 bands): from 22 s (184 irreducible k-points) to 25 s (361 irreducible k-points) on 4 vCPUs (AMD EPYC), summing to 70 s.", "BoltzTraP2, band interpolation and search for valleys (28 atoms, 18 bands, 92 irreducible k-points): 3 s on 4 vCPUs (AMD EPYC).", "Together these used 46 vCPU-hours."]}}